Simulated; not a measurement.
{"formula": "VMnPd3", "space_group": "C2/c", "property": "orbital make-up of the electronic states", "method": {"name": "r²SCAN, with Löwdin's projections of the states", "program": "our DFT code", "known_error": "In our tests on 61 crystals, our DFT code and VASP agreed within 0.05 eV on a centre and 1 point on a share nine times in ten, but another choice of orbitals often changes a share by 10 to 60% of itself, and typically moves a centre by 0.1 eV, or by 0.3 for an early metal's d and 0.7 for a metal's p."}, "notes": ["Our DFT code projects the states on free atoms' orbitals, made orthogonal by Löwdin's method, and our own script averages over energy, so counts and shares are approximate.", "A shell's centre is the mean energy of the middle 80% of its filled states, over all its element's atoms, and its marks are the means around their 10% and 90% points. Its count includes its share of the bonds, so a formally empty shell has one too.", "Energies are from the Fermi level, and states are counted down to −12 eV, or −17 for V 3d. A shell may have gaps between its marks, so its centre is a mean and needn't be a level. Weight in a distant band can pull a mark far out, and the centre too.", "Densities of states are of both spins, and are converged to about 5%, except beside narrow peaks and in dips. Those at the Fermi level are averaged over about 0.1 eV, so beside a steep edge they take in its tail.", "The rest of the states lies in shells that aren't named, such as most elements' outer s, or in no orbital, as between the atoms. Most metals' empty p shells aren't projected on, so their neighbours' counts and shares take in part of that weight.", "The remaining notes are on the crystal's structure and ground state.", "r²SCAN can give a metal moments that are too large, or that the real one lacks, and can choose the wrong order."], "structure": {"cell": {"a": 4.69, "b": 13.962, "c": 4.687, "beta": 107.35}, "sites": [["V", "4e", 0, 0.1471, 0.25], ["Mn", "4e", 0, 0.3519, 0.25], ["Pd", "4e", 0, 0.5535, 0.25], ["Pd", "4e", 0, 0.7501, 0.25], ["Pd", "4e", 0, 0.9472, 0.25]], "relaxed_in": "r²SCAN", "starting_structure": "a calculated one from the Alexandria database"}, "values": {"filled_shells": {"V 3d": {"electrons_per_atom": 3.8, "centre_eV": -1.67, "lower_mark_eV": -4.5, "upper_mark_eV": -0.3}, "Mn 3d": {"electrons_per_atom": 5.5, "centre_eV": -3.06, "lower_mark_eV": -4.8, "upper_mark_eV": -1.3}, "Pd 4d": {"electrons_per_atom": 9.3, "centre_eV": -3.24, "lower_mark_eV": -5.0, "upper_mark_eV": -1.3}}, "states_at_the_fermi_level_per_eV_per_atom": 0.59, "mean_states_per_eV_per_atom_in_ranges_from_the_fermi_level": {"−1.5 to 0 eV": 0.95, "−0.3 to 0 eV": 0.67, "0 to 0.3 eV": 0.68, "0 to 1.5 eV": 0.53}, "shares_at_the_fermi_level_percent": {"V 3d": 45, "Pd 4d": 26, "Mn 3d": 8, "the rest": 21}, "states_at_the_fermi_level_per_eV_per_atom_of_its_element": {"V 3d": 1.31, "Mn 3d": 0.24, "Pd 4d": 0.25}}, "ground_state": {"method": "r²SCAN", "program": "our DFT code", "energy_above_hull_meV_per_atom": 47, "magnetic_order": "antiferromagnetic"}, "notes_on_the_results": {"notes": ["Within 1.5 eV of the Fermi level the density of states, per eV and atom and averaged over about 0.1 eV, is highest (1.39) at the lower end of that range. Within 1.5 eV of the Fermi level it is lowest (0.26) at +1.45 eV."]}, "run_times": {"this_property": ["Our DFT code, r²SCAN single point with density of states (20 atoms, 175 k-points, 1,080-point k-mesh for the density of states, spin-polarised): 7.6 min on 16 vCPUs (AMD EPYC)."]}}